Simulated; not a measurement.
{"formula": "Sc6Ge2SiSe3", "space_group": "C2/m", "property": "band gap", "method": {"name": "HSE06, without phonons or spin–orbit coupling", "program": "dft", "known_error": "In our tests HSE06 closed several narrow gaps, of up to 0.3 eV, and an optical one of 0.75 eV. A zero can also be false where the real crystal has a lower symmetry."}, "notes": ["The calculation keeps the crystal's symmetry, so it could miss a gap that needs orbitals or charges to order, or atoms to pair."], "structure": {"cell": {"a": 17.03, "b": 3.869, "c": 7.822, "beta": 104.34}, "sites": [["Sc", "4i", 0.1631, 0, 0.0901], ["Sc", "4i", 0.1695, 0, 0.5757], ["Sc", "4i", 0.4973, 0, 0.7586], ["Ge", "4i", 0.3335, 0, 0.667], ["Si", "2a", 0, 0, 0], ["Se", "2c", 0, 0, 0.5], ["Se", "4i", 0.3332, 0, 0.1667]], "relaxed_in": "r²SCAN", "starting_structure": "a calculated one from the Alexandria database"}, "values": {"band_gap_eV": 0.0}, "ground_state": {"method": "r²SCAN", "program": "dft", "energy_above_hull_meV_per_atom": 32, "band_gap_eV": 0.0, "magnetic_order": "none"}, "run_times": {"this_property": ["HSE06 single point with band energies (12 atoms, 80 k-points, bands at 5 k-points): 47 s on 16 vCPUs (AMD EPYC)."]}}